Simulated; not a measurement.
{"formula": "NdBr3", "space_group": "Cmcm", "property": "effective masses", "method": {"name": "r²SCAN+rVV10 without spin–orbit coupling or phonons, as the bare bands' conductivity masses, averaged over each edge's carriers at 300 K", "program": "Our DFT code and BoltzTraP2 26.3.1", "known_error": "We have no test with 4f electrons in the core, and in our tests against HSE06 with spin–orbit coupling, r²SCAN's mean masses were 8% off for the electrons of 12 semiconductors and 13% off for the holes of nine, which were mostly too light."}, "notes": ["The layers lie in the ac plane.", "A carrier's mass is the harmonic mean over directions.", "The distance to the next band is the least at one k-point, among the states within 0.1 eV of the edge.", "Real 4f levels, which are left out, can lie within the gap, and then take the place of a band edge.", "Coordinates of k are in the reciprocal axes of the conventional cell.", "The remaining notes are on the crystal's structure and ground state.", "Nd is calculated as trivalent, with its 4f electrons held in the core, so their moment and levels are left out. Its PAW file is pslibrary's, regenerated with an added f projector that was set by agreement with VASP.", "The gap in r²SCAN+rVV10 is usually too narrow, but the 4f levels that are left out, above all Pr's and Tb's, can really lie inside a wide gap, and make the real one narrower still."], "structure": {"cell": {"a": 4.113, "b": 12.658, "c": 9.165}, "sites": [["Nd", "4c", 0, 0.2433, 0.25], ["Br", "4c", 0, 0.5801, 0.25], ["Br", "8f", 0, 0.1447, 0.5648]], "relaxed_in": "r²SCAN+rVV10", "starting_structure": "a calculated one from the Materials Project"}, "values": {"electron_mass_mₑ": 1.1, "electron_masses_by_direction_mₑ": {"along a": 0.9, "along b": 1.1, "along c": 1.3}, "electron_mass_within_layers_mₑ": 1.1, "electron_density_of_states_mass_mₑ": 1.1, "effective_density_of_conduction_states_at_300_K_per_cm3": 2.9e+19, "conduction_bottom_at": "zone-boundary point k = (0, 1, 0)", "distance_to_the_next_conduction_band_eV": 0.23, "hole_mass_mₑ": 1.0, "hole_masses_by_direction_mₑ": {"along c": 0.43, "along b": 2.8, "along a": 3.2}, "hole_mass_within_layers_mₑ": 0.76, "hole_density_of_states_mass_mₑ": 1.5, "effective_density_of_valence_states_at_300_K_per_cm3": 4.8e+19, "valence_top_at": "Γ", "distance_to_the_next_valence_band_eV": 0.22}, "ground_state": {"method": "r²SCAN+rVV10", "program": "our DFT code", "energy_above_hull_meV_per_atom": 0, "magnetic_order_without_4f_moments": "none"}, "run_times": {"this_property": ["Our DFT code, r²SCAN+rVV10 single point with band energies, 2 runs (8 atoms, 48 k-points): 7 s (bands at 57 k-points) and 8 s (bands at 52 k-points) on 4 vCPUs (AMD EPYC).", "Our DFT code, r²SCAN+rVV10 single point with band energies, 4 runs (8 atoms, 48 k-points): from 5 s (bands at 248 k-points) to 10 s (bands at 320 k-points) on 16 vCPUs (AMD EPYC), summing to 28 s.", "BoltzTraP2, band interpolation and Boltzmann transport (8 atoms, 5 bands, 508 irreducible k-points): 19 s on 4 vCPUs (AMD EPYC).", "Together these used 9.7 vCPU-minutes."]}}